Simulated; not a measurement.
{"material": "amorphous Al₆₁Zr₃₀Si₉ oxide", "family": "amorphous high-κ oxides", "design": {"base": "Al", "second": "Si", "second_percent": 9, "third": "Zr", "third_percent": 30, "fourth": null, "fourth_percent": 0, "nitrogen": 0}, "nominal_atomic_percent": {"Al": 22.63, "O": 62.89, "Si": 3.34, "Zr": 11.13}, "method": "One cell of this glass, which learned potentials quenched from the melt and DFT then relaxed. One cell's values scatter about the glass's. Springs kept the hot anions from pairing. So fast a quench leaves more disorder than a real glass has, and the composition may really crystallise or unmix. VASP then calculated the cells in r²SCAN+rVV10 at one k-point, without spin. A cell counts as relaxed if no force is over 0.15 eV/Å. A learned potential proposes how the ions follow a strain or a field, and directions in which it slides are pinned. That can leave one cell's modulus a fifth too high. The moduli are Voigt's averages, an upper bound. Neighbours are counted within 1.32 times the cation's usual distance to its three nearest anions, and their means are over the cations. The mean bond length averages each kind of bond's median. The formation energy is from the elements' crystals and molecules, whose runs had their own cutoff and k-meshes, with no correction. The electrons' responses are plain r²SCAN's. The spectrum is of independent electrons on a finer mesh, with the empty bands raised by HSE06's shift. Tauc's line is fitted where α is 30,000 to 200,000 per cm, and no gap is given where it ends well below the cells' lowest transitions. The index is at 633 nm, from ε∞ in a finite field, with that spectrum's dispersion.", "check_against_measurements": {"summary": "Against measurements on dense films and bulk glasses of oxides and oxynitrides, this method's mean error, and its root-mean-square error in a change, were: density 1% low and 5% (45 cases); Young's modulus 18% low and 21% (29 cases); index 1% high and 3% (34 cases); dielectric constant κ 3% low and 37% (76 cases); Tauc gap 13% low and 23% (31 cases, and 1 with no value). Over amorphous materials of all sorts, they were 1% high and 2% for 50 bond lengths, and 1% high and 13% for 53 coordination numbers. No formation energy or thermal conductivity was compared.", "properties": {"density": {"bar": "met", "least_change_taken_as_resolved": "12%"}, "Young's modulus": {"bar": "missed, with an error in a change of 21% (23% among films), against a bar of 11% and 64% for predicting no change", "least_change_taken_as_resolved": "26%"}, "refractive index": {"bar": "missed, with an error in a change of 4.1% among films, against a bar of 3.5% and 19% for predicting no change", "least_change_taken_as_resolved": "7%"}, "dielectric constant κ": {"bar": "missed, with an error in a change of 37% (45% among films), against a bar of 15% and 90% for predicting no change", "least_change_taken_as_resolved": "57%"}, "Tauc gap": {"bar": "missed, with an error in a change of 23%, against a bar of 9% and 39% for predicting no change", "least_change_taken_as_resolved": "26%"}, "mean bond length": {"bar": "missed, with an error in a change of 2.7% among films, against a bar of 2% and 22% for predicting no change", "least_change_taken_as_resolved": "4%"}, "mean coordination number": {"bar": "missed, with an error in a change of 13% (15% among films), against a bar of 10% and 69% for predicting no change", "least_change_taken_as_resolved": "17%"}}}, "known_limit": "In the comparison with measurements, five of nine films with much La or Zr had a calculated κ of 1.6 to 1.8 times the measured one, though two of LaLuO₃ had a third too little. So a rise in κ that comes from adding either may not be real.", "atoms_in_the_cell": {"Al": 22, "O": 63, "Si": 4, "Zr": 11}, "density_g_per_cm3": 3.881, "youngs_modulus_gpa": 147.965, "mean_coordination": 5.027, "mean_bond_length_angstrom": 1.913, "formation_energy_ev_per_atom": -3.33, "bulk_modulus_gpa": 118.875, "shear_modulus_gpa": 57.238, "failures": [], "structure_from_the_learned_potential": {"cubic_cell_side_angstrom": 10.531, "positions_angstrom": {"Al": [[3.66, 6.249, 5.606], [10.43, 1.848, 4.737], [4.15, 0.345, 3.587], [0.84, 6.708, 1.802], [10.284, 3.257, 8.242], [5.857, 8.382, 2.464], [2.901, 5.091, 3.306], [8.278, 9.852, 6.266], [9.48, 0.289, 9.383], [6.817, 5.812, 9.247], [6.392, 5.618, 4.578], [6.301, 1.702, 2.418], [8.487, 7.934, 0.364], [4.12, 7.498, 8.193], [0.406, 8.718, 7.439], [8.943, 1.63, 1.145], [7.43, 9.083, 8.753], [8.562, 6.893, 6.781], [1.509, 8.818, 9.802], [9.603, 4.914, 0.521], [8.674, 10.381, 3.643], [4.761, 3.287, 4.797]], "O": [[0.171, 1.715, 8.958], [2.653, 6.402, 2.18], [4.545, 8.845, 7.167], [10.355, 0.656, 0.748], [5.436, 6.426, 5.984], [5.693, 0.766, 1.094], [7.659, 5.581, 7.664], [4.427, 1.263, 9.472], [3.596, 10.481, 5.223], [3.263, 8.33, 9.573], [8.144, 1.549, 10.098], [2.193, 10.528, 10.23], [1.604, 9.336, 3.926], [7.847, 9.06, 4.533], [7.26, 8.248, 7.016], [2.551, 3.47, 2.886], [9.499, 3.26, 1.281], [5.295, 5.467, 1.277], [2.466, 5.651, 9.995], [3.677, 2.859, 6.1], [3.147, 0.182, 2.129], [3.617, 7.902, 4.881], [7.633, 7.4, 9.472], [6.281, 1.888, 7.803], [0.373, 9.821, 8.8], [7.964, 1.099, 2.591], [0.426, 1.397, 3.079], [2.035, 2.544, 10.518], [3.065, 6.343, 7.296], [2.104, 5.525, 4.869], [10.252, 4.608, 9.377], [6.363, 10.44, 6.152], [7.427, 8.095, 1.758], [1.843, 8.975, 6.567], [9.57, 8.437, 6.449], [8.291, 6.243, 5.09], [5.485, 9.737, 3.494], [0.658, 4.949, 1.451], [9.672, 9.246, 2.763], [5.856, 9.859, 9.146], [6.182, 7.253, 3.77], [7.744, 5.193, 0.331], [10.141, 3.564, 4.493], [9.181, 0.616, 5.138], [1.263, 1.664, 5.748], [4.463, 4.96, 4.174], [5.074, 1.918, 3.684], [6.489, 3.153, 1.425], [9.642, 6.771, 1.018], [7.346, 5.198, 2.98], [2.558, 1.399, 7.975], [10.266, 5.948, 6.863], [8.589, 9.495, 10.205], [8.443, 10.399, 7.933], [10.491, 6.689, 3.445], [1.361, 3.674, 7.415], [5.157, 6.539, 9.247], [4.71, 8.393, 1.182], [8.998, 3.036, 7.148], [0.796, 7.504, 8.735], [6.322, 4.02, 9.115], [6.371, 3.871, 5.329], [1.243, 8.342, 0.987]], "Si": [[2.237, 2.427, 6.717], [2.583, 9.162, 5.184], [6.727, 4.777, 1.555], [1.744, 1.384, 9.435]], "Zr": [[5.749, 8.539, 5.46], [1.028, 10.09, 2.175], [7.175, 3.632, 7.189], [4.944, 0.328, 7.53], [6.209, 2.123, 9.878], [1.076, 2.96, 1.709], [1.388, 5.651, 8.389], [8.563, 7.438, 3.355], [0.041, 5.355, 4.994], [3.889, 6.611, 0.451], [4.228, 10.199, 0.248]]}}, "structure_relaxed_by_dft": {"cubic_cell_side_angstrom": 10.515, "positions_angstrom": {"Al": [[3.669, 6.227, 5.598], [10.408, 1.848, 4.72], [4.141, 0.35, 3.587], [0.843, 6.7, 1.809], [10.256, 3.259, 8.229], [5.849, 8.368, 2.466], [2.901, 5.073, 3.302], [8.257, 9.843, 6.249], [9.465, 0.294, 9.366], [6.808, 5.803, 9.237], [6.406, 5.611, 4.58], [6.299, 1.7, 2.421], [8.476, 7.928, 0.365], [4.117, 7.486, 8.187], [0.396, 8.699, 7.43], [8.925, 1.632, 1.136], [7.418, 9.075, 8.741], [8.545, 6.884, 6.776], [1.508, 8.801, 9.785], [9.589, 4.91, 0.524], [8.664, 10.359, 3.627], [4.758, 3.282, 4.789]], "O": [[0.159, 1.714, 8.927], [2.651, 6.396, 2.194], [4.535, 8.835, 7.163], [10.339, 0.663, 0.73], [5.44, 6.413, 5.984], [5.687, 0.771, 1.094], [7.656, 5.569, 7.66], [4.399, 1.253, 9.453], [3.595, 10.456, 5.225], [3.258, 8.318, 9.559], [8.139, 1.561, 10.069], [2.182, 10.511, 10.23], [1.603, 9.315, 3.907], [7.835, 9.047, 4.519], [7.243, 8.238, 7.007], [2.56, 3.448, 2.888], [9.478, 3.261, 1.285], [5.282, 5.454, 1.3], [2.465, 5.65, 9.983], [3.685, 2.839, 6.101], [3.142, 0.189, 2.128], [3.616, 7.88, 4.871], [7.627, 7.393, 9.453], [6.261, 1.887, 7.797], [0.383, 9.816, 8.783], [7.957, 1.091, 2.577], [0.411, 1.388, 3.065], [2.011, 2.553, 10.491], [3.07, 6.329, 7.288], [2.106, 5.502, 4.871], [10.236, 4.603, 9.366], [6.354, 10.433, 6.136], [7.411, 8.079, 1.751], [1.831, 8.932, 6.55], [9.548, 8.428, 6.434], [8.272, 6.233, 5.086], [5.475, 9.726, 3.491], [0.666, 4.946, 1.452], [9.662, 9.228, 2.742], [5.85, 9.856, 9.132], [6.173, 7.241, 3.768], [7.734, 5.191, 0.327], [10.135, 3.56, 4.454], [9.164, 0.619, 5.124], [1.273, 1.659, 5.71], [4.457, 4.957, 4.178], [5.07, 1.917, 3.681], [6.493, 3.146, 1.427], [9.621, 6.763, 1.031], [7.352, 5.196, 2.978], [2.541, 1.38, 7.954], [10.252, 5.944, 6.862], [8.58, 9.487, 10.193], [8.43, 10.386, 7.919], [10.485, 6.685, 3.45], [1.357, 3.664, 7.397], [5.152, 6.529, 9.244], [4.699, 8.382, 1.191], [8.984, 3.039, 7.118], [0.786, 7.495, 8.73], [6.303, 4.015, 9.108], [6.367, 3.864, 5.316], [1.245, 8.315, 0.982]], "Si": [[2.231, 2.416, 6.7], [2.575, 9.134, 5.171], [6.723, 4.77, 1.555], [1.726, 1.376, 9.421]], "Zr": [[5.736, 8.529, 5.456], [1.028, 10.075, 2.154], [7.157, 3.627, 7.185], [4.916, 0.34, 7.508], [6.192, 2.112, 9.87], [1.069, 2.96, 1.712], [1.389, 5.643, 8.377], [8.557, 7.414, 3.339], [0.048, 5.347, 4.995], [3.884, 6.603, 0.464], [4.218, 10.184, 0.251]]}}, "run_times": ["melt and quench on the learned potential PET-MAD-S 1.6 (with VASP's single points, to correct its pressure), 6 runs (97 to 102 atoms): 6,786 to 7,169 s each on 4 vCPUs (AMD EPYC).", "r²SCAN+rVV10 relaxation in VASP, 6 runs (97 to 102 atoms): 327 to 1,532 s each on 16 vCPUs (AMD EPYC, Intel Xeon).", "r²SCAN response to a field in VASP, 4 runs (97 to 102 atoms): 1,428 to 1,851 s each on 16 vCPUs (AMD EPYC).", "r²SCAN+rVV10 force constants in VASP, 4 runs (97 to 102 atoms): 467 to 565 s each on 16 vCPUs (AMD EPYC).", "r²SCAN+rVV10 elastic constants in VASP, 6 runs (97 to 102 atoms): 623 to 1,014 s each on 16 vCPUs (AMD EPYC).", "HSE06 levels in VASP, 4 runs (97 to 102 atoms): 145 to 217 s each on 16 vCPUs (AMD EPYC, Intel Xeon).", "r²SCAN optical spectrum in VASP, 4 runs (97 to 102 atoms): 397 to 754 s each on 16 vCPUs (AMD EPYC, Intel Xeon)."]}